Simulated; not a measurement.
{"step": "MoCl2* → MoCl* + Cl*", "face": "Mo₃Si(110)", "about": "Part of a network of reactions for the thermal atomic layer deposition of Mo3Si on itself. The slab was cut from the crystal at rev-vdW-DF2's lattice (a = 4.891 Å), and is 6.7 Å thick, with its lowest 44% of atoms held and Si outermost. In rev-vdW-DF2 it had the lowest surface energy of 15 endings of 5 low-index faces that aren't polar, each in its smallest cell, at chemical potentials midway between those of the film's equilibria with its two neighbouring solids. In rev-vdW-DF2's tests of this slab with Cl, CO and an adatom, a finer k-mesh than the energies' moved an energy of adsorption by up to 0.008 eV (0.5%), a wider cell (where the site was the same) by 0.005 eV (0.3%), and more held layers by 0.05 eV (3.1%), where the percentages are of those energies' mean size.", "method": "Plane-wave PAW DFT in our DFT code. rev-vdW-DF2 made the structures and vibrations, from starts that learned potentials proposed, and r²SCAN+rVV10, optB88-vdW and RPBE are single points on those structures. optB88-vdW is close kin to rev-vdW-DF2, so their agreement shows little, and RPBE has no dispersion, so it binds large fragments too weakly. A star marks what is adsorbed. Each fragment is alone in its cell on a clean face, where a film that grows is crowded and rough. Energies are electronic, with no zero-point energy unless they say so. The slab is Mo48Si24, with its lowest 32 atoms held, in a cell of 1.35 nm² by 22.5 Å, with a dipole correction. Its k-mesh is 2×2 shifted for structures and 3×3 shifted for energies, which are extrapolated from a Gaussian smearing of 0.2 eV. Each energy had a search for lower electronic states. rev-vdW-DF2's also tested for a magnet, and the other methods have spin only where it found one. Wavenumbers are with the slab held still, so by the reduced mass the stretch of a bond to one of its atoms is too low, by up to about half where that atom is much the lighter. Reactants and products are each at their lowest found, and apart, from runs that aren't among those timed here. Atoms count as bonded within 1.22 times the sum of their covalent radii plus 0.1 Å, and hollows of different stacking aren't told apart.", "search": "The learned potential PET-MAD began 18 scans and 40 guesses with the bonds half made, and refined the lowest, which it also tried at 24 other places. Another learned potential climbed from 32 copies of the lowest tops. DFT tried 4 of the lowest paths, and a lower one may exist. Moves between sites and conformers are taken to be faster than the step. One calculator jumped between all these structures, which is the likely cause of any warning on its trajectory's energy.", "known_errors": ["Against 15 barriers of small molecules on Ru, Rh, Ir and NiAl, derived from measurements (three are those of functionals that match molecular beams, one of them RPBE), the mean absolute error was 0.41 eV (46% of the mean size) in rev-vdW-DF2, 0.50 (55%) in r²SCAN+rVV10, 0.35 (39%) in optB88-vdW and 0.16 (18%) in RPBE. On average rev-vdW-DF2 put the 7 from the gas 0.56 eV (77%) too low, the 5 splittings on the surface 0.29 eV (31%) too low and the 3 recombinations 0.28 eV (22%) too high. In rev-vdW-DF2, 29 differences between them of over 0.2 eV (0.87 on average) were 58% off, and 86% had the right sign. So rev-vdW-DF2 missed our pass mark (0.2 eV and 25%, with differences under 50% off and 85% right in sign). RPBE met it. Trends between faces are barely tested. No measured case had a halogen, a precursor or a large ligand, or was on Mo or a silicide.", "In all 26 whole reactions that were checked against tabulated enthalpies (of metal halides, carbonyls and RuO₄), all four methods put the way from the gaseous precursor to the film too far uphill, by a mean 1.6 to 1.9 eV a molecule (47% to 57% of the mean size). Their spread doesn't show this error, and how it's shared among the steps is unknown.", "A random 162 steps were searched again on PET-MAD alone, about three times as hard and from another seed. In rev-vdW-DF2 its top was over 0.1 eV lower (about 14% of a typical barrier) in 24, and that much higher in 11. Only 10 of the lower ones were converged saddles that lead to the products, and those were at most 0.5 eV lower.", "As a test of the program alone, VASP made r²SCAN+rVV10 single points on the same structures for 1099 steps of smaller fragments without spin. Its barriers differed from our DFT code's by a mean 0.004 eV (0.6% of their mean size), and by at most 0.03."], "outcome": "The top is a saddle that was converged on DFT's forces, with a negative curvature along its mode. DFT relaxations from its two sides gave the structures before and after it. Those could stop at 0.05 eV/Å, so either may be a shelf and no true minimum. The Mo–Cl distance is already 3.21 Å in the minimum before this saddle, which is past what counts as a bond. DFT also followed that first stretch, and its top lies 0.06 eV lower in rev-vdW-DF2, though that is no converged saddle.", "top_above_the_reactants_eV": {"rev-vdW-DF2": 0.35, "r²SCAN+rVV10": 0.43, "optB88-vdW": 0.33, "RPBE": 0.15, "range": "0.28 eV, 89% of their mean size (0.10 eV without RPBE)"}, "reaction_energy_eV": {"rev-vdW-DF2": 0.21, "r²SCAN+rVV10": 0.24, "optB88-vdW": 0.21, "RPBE": -0.05, "range": "0.29 eV, 163% of their mean size (0.03 eV without RPBE)", "signs": "differ, but only by RPBE's"}, "rates": {"about": "By transition-state theory, at kT/h over the highest in free energy of the top and the two sides, with no tunnelling, diffusion or count of equivalent paths. Where two fragments meet, a constant is per site, and is to be multiplied by both coverages. The adsorbate's atoms vibrate harmonically on a rigid slab, with imaginary modes and those under 50 cm⁻¹ raised to that, which understates the entropy of what is loosely bound.", "°C": [200, 300, 400], "forward": {"rev-vdW-DF2_zero_point_change_to_the_top_eV": -0.01, "rev-vdW-DF2_prefactor_over_the_top_at_300_°C_per_s": "1.3e+13", "log10_rate_constant_per_s": {"rev-vdW-DF2": [9.5, 10.2, 10.6], "r²SCAN+rVV10": [8.6, 9.4, 10.0], "optB88-vdW": [9.7, 10.3, 10.8], "RPBE": [11.7, 11.9, 12.1], "range": [3.1, 2.5, 2.1], "range_without_RPBE": [1.1, 0.9, 0.8]}}, "backward": {"rev-vdW-DF2_zero_point_change_to_the_top_eV": -0.01, "rev-vdW-DF2_prefactor_over_the_top_at_300_°C_per_s": "3.0e+12", "log10_rate_constant_per_s": {"rev-vdW-DF2": [11.0, 11.3, 11.5], "r²SCAN+rVV10": [10.5, 10.8, 11.1], "optB88-vdW": [11.2, 11.5, 11.6], "RPBE": [10.4, 10.8, 11.1], "range": [0.8, 0.7, 0.5], "range_without_RPBE": [0.7, 0.7, 0.5]}}}, "in_rev-vdW-DF2": {"apart": {"MoCl2*": "Mo to 4 Mo and 2 Si; Cl to 1 Mo (×2)", "MoCl*": "Mo to 3 Mo and 3 Si", "Cl*": "Cl to 1 Mo and 1 Si"}, "along_the_path": {"before": {"eV_against_the_top_on_the_structures_mesh": -0.06, "parting_Mo1–Cl3_Å": 3.21, "bonded": "Mo to 3 Mo and 3 Si; Cl to 1 Mo"}, "top": {"eV_against_the_top_on_the_structures_mesh": 0.0, "parting_Mo1–Cl3_Å": 4.0, "bonded": "Mo to 3 Mo and 3 Si; Cl to 1 Mo"}, "after": {"eV_against_the_top_on_the_structures_mesh": -0.11, "parting_Mo1–Cl3_Å": 4.36, "bonded": "Mo to 3 Mo and 3 Si; Cl to 1 Mo and 1 Si"}}, "at_the_top": {"bonds_to_the_slab_Å": {"Mo1–Mo(s)": [2.44, 2.87, 2.88], "Mo1–Si(s)": [2.55, 2.72, 2.75], "Cl3–Mo(s)": [2.48]}, "own_bonds_Å": {"Mo1–Cl2": 2.28}, "bader_charge_e": -0.48, "bader_charges_e": {"Mo1": 0.6, "Cl2": -0.51, "Cl3": -0.56}, "work_function_eV": {"clean": 4.7, "with_it": 5.37}, "d_band_centre_of_the_bonded_atoms_when_clean_eV": -0.34, "largest_move_of_a_slab_atom_Å": 0.17, "wavenumbers_cm-1": "58i 34 45 77 93 152 180 238 382", "structure_Å": "Mo1 0.00 0.00 0.93; Cl2 -0.29 0.07 3.18; Cl3 3.86 0.44 1.89; Mo(s) -0.62 1.27 -1.57; Mo(s) 1.42 -0.15 -1.57; Mo(s) -1.08 -1.51 -0.65; Si(s) 1.36 1.98 0.07; Si(s) -2.57 0.49 0.08; Si(s) 1.32 -2.23 0.10; Mo(s) 3.78 1.08 -0.50"}}, "run_times": ["a search for a fragment's poses with the learned potential PET-MAD (75 atoms): 245 s on 16 vCPUs (AMD EPYC).", "a search for a step's saddles with the learned potential PET-MAD (75 atoms): 1,791 s on 16 vCPUs (AMD EPYC).", "rev-vdW-DF2 search for a saddle and its ends in our DFT code, with the learned potential PET-MAD choosing the steps, 3 runs (75 atoms): 476 to 1,167 s each on 16 vCPUs (AMD EPYC).", "rev-vdW-DF2 relaxation of a slab in our DFT code (72 atoms): 31 s on 16 vCPUs (AMD EPYC).", "rev-vdW-DF2 single point on a slab in our DFT code, with a search for lower electronic states, 3 runs (72 to 75 atoms): 19 to 434 s each on 16 vCPUs (AMD EPYC).", "r²SCAN+rVV10 single point on a slab in our DFT code, with a search for lower electronic states, 2 runs (72 to 75 atoms): 95 to 455 s each on 16 vCPUs (AMD EPYC, Intel Xeon).", "optB88-vdW single point on a slab in our DFT code, with a search for lower electronic states, 2 runs (72 to 75 atoms): 30 to 50 s each on 16 vCPUs (AMD EPYC).", "RPBE single point on a slab in our DFT code, with a search for lower electronic states, 2 runs (72 to 75 atoms): 39 to 51 s each on 16 vCPUs (AMD EPYC).", "searches for saddles and their ends with a learned potential, and not DFT (75 atoms): 21 s on one shared H100.", "rev-vdW-DF2 force constants of an adsorbate by finite differences in our DFT code (75 atoms): 353 s on 16 vCPUs (Intel Xeon)."]}